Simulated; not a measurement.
{"formula": "K3AmO4", "space_group": "P2/c", "property": "magnetic ground state among collinear orders", "method": {"name": "r²SCAN", "program": "dft", "known_error": "On compounds of Ce, Yb and the actinides in our tests, it told rightly whether a magnet has a net moment or is an antiferromagnet in 29 of 41, and gave moments to 30 of 43 that have no magnetic order."}, "notes": ["The moments are spins alone, and a site's is that within a sphere whose radius is about 0.4 of its atom's shortest bond.", "A label such as O1 counts that element's sites, in the structure's order.", "The values with spin–orbit coupling rest on a further run, with no atom moved and the spins started along c. All the others leave it out.", "Nearly all the compounds of Am from which the hull is built are copies of like elements' compounds, so a missing competing phase is likelier than usual.", "A partly filled 5f shell has several states in r²SCAN, and a calculation can end in one that is up to 0.1 eV per atom above the lowest, with another gap and another ranking of the magnetic orders. In our tests against measurement, r²SCAN bound trivalent americium too weakly, by about 0.8 eV for each Am atom, and tetravalent by 0.4. So it can make americium divalent where it really isn't.", "The moments on americium are the spins alone, without the orbital moment, which opposes the spin and is usually as large or larger. The real moments on americium, and their order, may be quite different, or they may vanish.", "r²SCAN puts the filled 5f levels of americium too high and the empty ones too low, so the real gap may be much wider than r²SCAN's, as it was by 1.5 to 2 eV in our tests of three dioxides."], "caution": "Some of these results are doubtful; see the notes after them.", "structure": {"cell": {"a": 6.525, "b": 7.412, "c": 6.172, "beta": 109.32}, "sites": [["K", "2e", 0, 0.1205, 0.25], ["K", "2e", 0, 0.6302, 0.25], ["K", "2f", 0.5, 0.3858, 0.25], ["Am", "2f", 0.5, 0.886, 0.25], ["O", "4g", 0.2937, 0.3102, 0.5619], ["O", "4g", 0.3174, 0.09, 0.0062]], "relaxed_in": "r²SCAN", "starting_structure": "a guess, made by putting other elements into another crystal's structure, with its cell estimated from like compounds, by learned potentials and a fit to DFT's volumes"}, "values": {"magnetic_order": "ferromagnetic", "kind_of_order_is_decided_in_this_method": false, "net_moment_μB_per_formula_unit": 4.0, "magnetisation_T": 0.33, "site_moments_μB": {"Am": 3.96, "O1": -0.14, "O2": -0.16}, "with_spin_orbit": {"sizes_of_spin_moments_μB": {"Am": 3.72, "O": 0.12}, "net_spin_moment_μB_per_formula_unit": 3.86}, "without_it_on_the_same_k_points": {"sizes_of_spin_moments_μB": {"Am": 3.96, "O": 0.15}, "net_spin_moment_μB_per_formula_unit": 4.0}, "list_of_orders": [{"order": "parallel spins", "energy_meV_per_magnetic_atom": 0}, {"order": "spins opposed in none of the Am–Am pairs at 3.52 Å, none at 6.45 Å and all at 6.50 Å", "energy_meV_per_magnetic_atom": 0.0}, {"order": "spins opposed in none of the Am–Am pairs at 3.52 Å, all at 6.45 Å and none at 6.50 Å", "energy_meV_per_magnetic_atom": 0.2}, {"order": "spins opposed in none of the Am–Am pairs at 3.52 Å, all at 6.45 Å and all at 6.50 Å", "energy_meV_per_magnetic_atom": 0.3}, {"order": "spins opposed in all of the Am–Am pairs at 3.52 Å, all at 6.45 Å and all at 6.50 Å", "energy_meV_per_magnetic_atom": 85}]}, "ground_state": {"method": "r²SCAN", "program": "dft", "energy_above_hull_meV_per_atom": 0}, "notes_on_the_results": {"notes": ["By their coarse meshes of k-points, the list's energies can be several meV off.", "The magnetic order is undecided, since the lowest states are too close to rank with confidence. One of them has opposed spins and no net moment, and the values are for another.", "This is the lowest state found from 13 collinear starts. The list's distances and energies, per Am, are from rougher runs with fewer k-points, on the structure relaxed from parallel spins. With the full k-points, and relaxed only where that promised a gain, the best other state lies within 0.1 meV per Am of it. In the rougher runs, an opposed order at +0.3 meV per Am has a gap in r²SCAN that is 0.09 eV wider than parallel spins'. The list leaves out further states, from +22 up."]}}